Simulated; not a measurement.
{"formula": "KPu2F8", "space_group": "C2/m", "property": "orbital make-up of the electronic states", "method": {"name": "r²SCAN+U (U = 1 eV on Pu), with Löwdin's projections of the states", "program": "dft", "known_error": "We haven't tested it with a U on an f shell, and without a U another choice of orbitals often changes a share by 10 to 60% of itself, and typically moves a centre by 0.1 eV, or by 0.3 for an early metal's d and 0.7 for a metal's p."}, "notes": ["The DFT code projects the states on free atoms' orbitals, made orthogonal by Löwdin's method, and our own script averages over energy, so counts and shares are approximate.", "A shell's centre is the mean energy of the middle 80% of its filled states, over all its element's atoms, and its marks are the means around their 10% and 90% points. Its count includes its share of the bonds, so a formally empty shell has one too.", "What a shell has below the lowest energy that is counted, as in the 2s bands of N, O and F, is left out, so its count can be short.", "Energies are from the Fermi level, and states are counted down to −12 eV, or −17 for K 3p. A shell may have gaps between its marks, so its centre is a mean and needn't be a level. Weight in a distant band can pull a mark far out, and the centre too.", "The U lowers the filled states of the shell that it acts on and raises the empty ones, so these figures depend on its size.", "In reality the 5f states of Pu are much changed by spin–orbit coupling and by correlation, which are left out, so their figures are only a rough guide.", "Densities of states are of both spins, and are converged to about 5%, except beside narrow peaks and in dips. Those at the Fermi level are averaged over about 0.1 eV, so beside a steep edge they take in its tail.", "The empty d shell of K isn't projected on, though those of Ca, Sr and Ba are. So the other atoms' figures take in part of that weight, and can read up to about a fifth higher than they would beside one of those three.", "The rest of the states lies in shells that aren't named, such as most elements' outer s, or in no orbital, as between the atoms. Most metals' empty p shells aren't projected on, so their neighbours' counts and shares take in part of that weight.", "The d shell of Pu is wide enough to take in part of the neighbours' states, so its weight in the filled states and at the Fermi level can be too high.", "The remaining notes are on the crystal's structure and ground state.", "r²SCAN+U can choose the wrong magnetic order, or give one to a crystal that really has none."], "caution": "The crystal's structure or ground state is in some doubt; see the notes after the results.", "values": {"filled_shells": {"K 3p": {"electrons_per_atom": 6.0, "centre_eV": -12.9, "lower_mark_eV": -12.9, "upper_mark_eV": -12.9}, "Pu 6d": {"electrons_per_atom": 1.0, "centre_eV": -6.17, "lower_mark_eV": -6.7, "upper_mark_eV": -5.1}, "Pu 5f": {"electrons_per_atom": 4.8, "centre_eV": -2.28, "lower_mark_eV": -5.1, "upper_mark_eV": -0.9}, "F 2p": {"electrons_per_atom": 5.5, "centre_eV": -5.23, "lower_mark_eV": -6.5, "upper_mark_eV": -4.3}}, "states_at_the_fermi_level_per_eV_per_atom": 0.76, "mean_states_per_eV_per_atom_in_ranges_from_the_fermi_level": {"−1.5 to 0 eV": 0.06, "−0.3 to 0 eV": 0.3, "0 to 0.3 eV": 0.3, "0 to 1.5 eV": 0.3}, "shares_at_the_fermi_level_percent": {"Pu 5f": 94, "F 2p": 5, "the rest": 1}, "states_at_the_fermi_level_per_eV_per_atom_of_its_element": {"Pu 6d": 0.014, "Pu 5f": 3.93, "F 2p": 0.049}}, "structure": {"cell": {"a": 7.112, "b": 10.832, "c": 4.388, "beta": 100.28}, "sites": [["K", "2a", 0, 0, 0], ["Pu", "4h", 0, 0.3229, 0.5], ["F", "4g", 0, 0.2564, 0], ["F", "4i", 0.3878, 0, 0.2304], ["F", "8j", 0.192, 0.1452, 0.5784]], "relaxed_in": "r²SCAN+U (U = 1 eV on Pu)", "starting_structure": "a calculated one from the Alexandria database"}, "ground_state": {"method": "r²SCAN+U", "program": "dft", "energy_above_hull_meV_per_atom": 14, "magnetic_order": "ferromagnetic", "kind_of_order_is_decided_in_this_method": false}, "notes_on_the_results": {"notes": ["Within 1.5 eV of the Fermi level the density of states, per eV and atom and averaged over about 0.1 eV, is highest (0.94) at +1.10 eV. It stays above half of that from +0.78 to +1.18 eV. Unaveraged, it is under 0.002, as in a gap or a very light band, from about −1.57 to −0.12 eV.", "The remaining notes are on the crystal's structure and ground state.", "The ground state's moments on plutonium are the spins alone, without the orbital moments that spin–orbit coupling brings. The real moments on plutonium, and their order, may be quite different, or they may vanish.", "The magnetic order is undecided, since the lowest states are too close to rank with confidence.", "An order of the f orbitals shifts atoms by up to 0.04 Å, which is averaged out in the structure that is given.", "The electrons with a U may settle in several states, and this is the lowest that a search found in this cell.", "The ground state's Fermi level lies about 0.1 eV above a gap of about 1.5 eV, with 1 electron between them for every 11 atoms, and less than 0.1 eV below a gap of about 0.7 eV, with 1 hole between them for every 11 atoms.", "The crystal comes out as a metal with its U, which suits insulators: a U favours moments, and an order of charges or orbitals that would open a gap can be missed."]}, "run_times": {"this_property": ["r²SCAN+U single point with density of states (11 atoms, 288 k-points, 1,815-point k-mesh for the density of states, spin-polarised): 92 s on 16 vCPUs (AMD EPYC)."]}}